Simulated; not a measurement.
{"material": "amorphous Fe₇₀B₂₄P₆", "nominal_atomic_percent": {"B": 24.0, "Fe": 70.0, "P": 6.0}, "how_its_cells_were_made": "The learned potential PET-OMat-S 1.0 cooled 4 melts of about 100 atoms (starting temperature 2300 to 2600 K) at 64 to 71 K/ps, with its pressure corrected to DFT's, to 45% of their starting temperature, and then to 300 K in a few ps. VASP, in r²SCAN at one k-point, with collinear spin from a ferromagnetic start, then relaxed each glass's atoms and volume at 0 K. So fast a quench leaves more disorder than a real glass has, and the composition may really crystallise or unmix.", "cell": "Number 4 of 4. One cell's values scatter about the glass's.", "atoms_in_the_cell": {"B": 24, "Fe": 70, "P": 6}, "structure": {"method": "A learned potential's quench, relaxed in r²SCAN by VASP.", "cubic_cell_side_angstrom": 10.081, "positions_angstrom": {"B": [[5.04, 8.41, 10.07], [1.92, 7.86, 4.23], [9.21, 7.14, 5.72], [2.19, 7.17, 1.17], [2.64, 9.22, 8.33], [9.63, 7.98, 7.32], [1.68, 8.37, 2.39], [2.32, 3.0, 6.33], [4.36, 1.25, 1.21], [3.95, 5.42, 9.0], [6.41, 9.21, 6.86], [2.44, 4.8, 6.18], [7.49, 1.04, 8.35], [3.12, 4.82, 2.88], [0.44, 7.54, 1.44], [1.78, 2.89, 1.27], [4.65, 5.81, 0.52], [8.01, 9.08, 0.77], [4.5, 4.47, 1.75], [8.38, 2.05, 9.56], [1.29, 3.78, 9.91], [5.34, 5.5, 5.49], [2.09, 0.71, 9.18], [9.26, 0.6, 5.89]], "Fe": [[7.78, 5.52, 9.38], [5.64, 6.67, 9.07], [2.75, 8.78, 6.08], [4.99, 9.99, 5.47], [3.72, 6.25, 7.09], [1.02, 1.44, 5.66], [7.05, 3.04, 8.28], [9.02, 0.1, 9.48], [6.78, 0.66, 3.61], [7.74, 4.45, 3.39], [6.02, 1.68, 9.94], [4.07, 6.59, 2.28], [3.63, 8.84, 1.64], [7.96, 1.0, 1.39], [7.71, 8.66, 2.72], [4.98, 4.36, 3.74], [0.74, 9.94, 7.76], [6.69, 9.25, 9.15], [6.73, 7.47, 0.87], [1.92, 3.89, 4.34], [6.68, 3.65, 5.5], [4.2, 3.74, 5.99], [0.18, 4.17, 1.75], [0.34, 8.92, 5.61], [3.16, 1.01, 7.24], [7.24, 1.25, 6.02], [5.83, 5.0, 7.49], [9.24, 0.43, 3.84], [3.38, 2.75, 2.45], [5.38, 7.58, 5.85], [9.55, 3.9, 9.0], [8.41, 9.57, 7.31], [4.6, 8.64, 7.82], [1.4, 2.44, 8.15], [7.35, 7.42, 7.55], [9.59, 5.95, 7.49], [1.43, 8.92, 0.01], [9.95, 9.61, 1.72], [0.93, 1.98, 3.02], [1.48, 7.5, 7.94], [1.26, 6.47, 5.72], [5.82, 2.65, 2.08], [10.01, 7.88, 3.56], [5.88, 9.83, 1.41], [6.01, 6.61, 3.74], [0.39, 1.8, 0.16], [7.46, 5.9, 5.75], [9.16, 7.81, 9.43], [5.53, 0.89, 7.68], [3.15, 1.74, 4.86], [0.69, 6.02, 10.06], [2.26, 0.74, 1.35], [1.99, 4.98, 8.25], [1.47, 6.09, 2.83], [3.43, 6.11, 4.63], [9.0, 2.72, 5.04], [4.05, 0.05, 9.61], [2.75, 4.9, 0.75], [9.84, 5.21, 4.33], [1.82, 9.92, 3.75], [7.88, 3.51, 0.81], [3.2, 2.46, 9.79], [8.82, 6.24, 1.67], [5.37, 4.03, 9.91], [0.51, 3.95, 6.46], [6.37, 5.29, 1.65], [4.27, 0.57, 3.15], [3.31, 7.35, 9.59], [9.23, 1.91, 7.52], [7.75, 8.79, 5.16]], "P": [[8.36, 4.13, 6.89], [8.75, 2.55, 2.79], [5.32, 8.67, 3.44], [4.73, 2.93, 8.06], [8.18, 6.7, 3.83], [5.31, 2.15, 4.51]]}}, "density": {"method": "The volume that VASP's r²SCAN gave after the learned potential's quench.", "known_error": "Against 31 measured amorphous metals it was 3% high on average, and its root-mean-square error in a change was 9%.", "g_per_cm3": 7.06}}